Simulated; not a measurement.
{"formula": "Bi3TaO7", "space_group": "P-1", "property": "relaxed structure and formation energy", "method": {"name": "r²SCAN", "program": "dft", "known_error": "On oxides and halides in our tests, it missed measured formation enthalpies by 0.07 eV per atom and volumes by 1% on average. Its competing phases and elements may have used one too. Put on one zero, their energies agreed within 0.13 meV per atom in nine of ten, but about one magnetic run in fifty ended in another state."}, "notes": ["The values with spin–orbit coupling rest on a further run, with no atom moved. All the others leave it out. In our tests on four compounds of Pb, formation energies lay 0.12 eV per atom below measured enthalpies on average without the coupling, and 0.03 below with it.", "The hull is built from a list of measured and predicted phases of these elements, in the same method. Most of those were relaxed by a learned potential and then loosely by DFT, which in a few left the potential's cell as it was.", "In our tests the cohesive energies of 22 transition metals missed by 0.4 eV per atom on average, and a compound carries its elements' errors in proportion.", "Without spin–orbit coupling, which lowers free atoms of Tl, Pb, Bi and Po, the cohesive energy is too high.", "A label such as Bi1 counts that element's sites, in the structure's order.", "The formation energy is relative to rhombohedral Bi, bcc Ta and O₂ molecules.", "With spin–orbit coupling a gap in r²SCAN is usually too narrow, so it needn't be nearer the real one than the gap without."], "caution": "Some of these results are doubtful; see the notes after them.", "values": {"formation_energy_eV_per_atom": -1.916, "energy_above_hull_meV_per_atom": 0, "cohesive_energy_eV_per_atom": 5.07, "band_gap_eV": 3.01, "gap_is_direct": false, "least_direct_gap_eV": 3.24, "density_g_per_cm3": 9.3, "volume_Å3_per_atom": 14.94, "magnetic_order": "none", "formation_energy_with_spin_orbit_eV_per_atom": -1.788, "band_gap_with_spin_orbit_eV": 2.64, "least_direct_gap_with_spin_orbit_eV": 2.73, "dimensions_of_bonding": 3, "is_polar": false, "nearest_neighbours_Å": {"Ta–O": 1.96, "Bi–O": 2.14}, "neighbours": {"Bi1": "7 O (3 at 2.16 to 2.17 and 4 at 2.59 to 3.01 Å)", "Bi2": "6 O (3 at 2.14 to 2.30 and 3 at 2.60 to 2.66 Å)", "Bi3": "7 O at 2.16 to 2.83 Å", "Ta1 and Ta2": "6 O at 1.96 to 2.02 Å [TaO₆ octahedron, angles 86 to 94°]", "O1": "2 Ta at 2.01 and 2.02 Å (142° apart) and 2 Bi at 2.62 and 2.83 Å", "O2 and O5": "1 Ta at 1.98 to 1.99 Å and 2 Bi (1 at 2.16 and 1 at 2.56 to 2.60 Å)", "O3": "1 Ta at 1.99 Å and 3 Bi (1 at 2.16, 1 at 2.66 and 1 at 2.99 Å)", "O4": "1 Ta at 1.96 Å and 3 Bi (1 at 2.18, 1 at 2.78 and 1 at 3.01 Å)", "O6": "4 Bi (3 at 2.14 to 2.30 and 1 at 2.68 Å)", "O7": "4 Bi at 2.17 to 2.59 Å"}, "shortest_distances_of_other_pairs_Å": {"Bi–Bi": 3.55, "Bi–Ta": 3.68, "Ta–Ta": 3.81}, "lowest_mixture_of_other_formulas": [{"formula": "Bi4Ta2O11", "space_group": "P-1", "share_of_atoms": 0.773, "formation_energy_eV_per_atom": -2.099, "structure_is_from": "the Materials Project"}, {"formula": "Bi2O3", "space_group": "P2_1/c", "share_of_atoms": 0.227, "formation_energy_eV_per_atom": -1.284, "structure_is_from": "the Materials Project"}], "energy_above_that_mixture_meV_per_atom": -3}, "measured": ["Measured on Bi3TaO7 (phase not stated): density 9.327 g/cm³ (from XRD lattice parameters)."], "structure": {"cell": {"a": 6.668, "b": 6.979, "c": 7.626, "alpha": 73.2, "beta": 88.99, "gamma": 75.71}, "sites": [["Bi", "2i", 0.2596, 0.4903, 0.3798], ["Bi", "2i", 0.267, 0.5361, 0.8718], ["Bi", "2i", 0.4866, 0.0135, 0.7562], ["Ta", "1a", 0, 0, 0], ["Ta", "1b", 0, 0, 0.5], ["O", "2i", 0.0894, 0.9333, 0.7672], ["O", "2i", 0.1055, 0.6987, 0.1249], ["O", "2i", 0.1008, 0.6979, 0.5294], ["O", "2i", 0.2748, 0.0418, 0.4347], ["O", "2i", 0.2743, 0.0522, 0.0319], ["O", "2i", 0.4734, 0.3346, 0.1298], ["O", "2i", 0.4743, 0.3807, 0.689]], "relaxed_in": "r²SCAN", "before_relaxation": {"source": "a guess, made by putting other elements into another crystal's structure, and relaxing or resizing it with learned potentials", "space_group": "P-1", "cell": {"a": 6.669, "b": 6.998, "c": 7.608, "alpha": 73.43, "beta": 89.12, "gamma": 76.17}, "sites": [["Bi", "2i", 0.2608, 0.4945, 0.3774], ["Bi", "2i", 0.2664, 0.5333, 0.8715], ["Bi", "2i", 0.487, 0.0109, 0.7554], ["Ta", "1a", 0, 0, 0], ["Ta", "1b", 0, 0, 0.5], ["O", "2i", 0.0856, 0.9403, 0.7653], ["O", "2i", 0.1088, 0.699, 0.1202], ["O", "2i", 0.1108, 0.6991, 0.5329], ["O", "2i", 0.2733, 0.0497, 0.4352], ["O", "2i", 0.2751, 0.053, 0.0306], ["O", "2i", 0.4741, 0.3362, 0.1309], ["O", "2i", 0.4737, 0.3761, 0.6885]]}}, "notes_on_the_results": {"notes": ["A learned potential took the relaxation's first steps, and DFT finished it. Its relaxation looked for no distortion of lower symmetry, except any that an order of spins or orbitals brings. A separate calculation of its harmonic phonons, in the same method, gave an imaginary mode. That may mean that the crystal would distort at 0 K. These values are for the structure as given.", "Through its 7 O, Bi1 shares edges with 7 Bi and 1 Ta, and corners with 2 Bi and 2 Ta. Through its 6 O, Bi2 shares edges with 5 Bi and 2 Ta, and corners with 3 Bi (Bi–O–Bi 93 to 123°). Through its 7 O, Bi3 shares edges with 5 Bi and 2 Ta, and corners with 3 Bi and 2 Ta. Through its 6 O, Ta1 shares edges with 4 Bi, and corners with 4 Bi and 2 Ta (Ta–O–Ta 142°). Through its 6 O, Ta2 shares edges with 6 Bi, and corners with 4 Bi and 2 Ta (Ta–O–Ta 142°).", "Learned potentials relaxed some other structures of this formula and put them higher, and DFT didn't calculate them, so one may still be lower. The nearest are in space groups C222_1, P1 and Cm, and are estimated to lie about 10, 185 and 185 meV per atom higher.", "The relaxed crystal is itself among the listed phases, one built by analogy with a form of Gd₃TaO₇.", "No moments survive from a start with parallel spins.", "The band gap is indirect, from the zone-boundary point k = (0.5, 0.5, 0) to a point near k = (0.28, 0.25, −0.42). The least direct gap lies at the zone-boundary point k = (0, 0.5, 0). Here k is in the reciprocal axes of the conventional cell.", "Without spin–orbit coupling, a wide gap in r²SCAN of an oxide of Bi is typically within about 10% of the measured edge of absorption."]}, "run_times": {"relaxation_and_ground_state": ["The learned potential PET-MAD, first guess at the structure, which DFT may not use (22 atoms): 14 s on 4 vCPUs (Intel Xeon).", "r²SCAN single point, 2 runs (22 atoms): 13 s (36 k-points, spin-polarised) and 15 s (120 k-points) on 16 vCPUs (AMD EPYC).", "r²SCAN single point (22 atoms, 18 k-points): 11 s on 4 vCPUs (AMD EPYC).", "r²SCAN relaxation (22 atoms, 36 k-points, 8 steps): 16 s on 16 vCPUs (AMD EPYC).", "r²SCAN single point with band energies, 3 runs (22 atoms, 36 k-points): from 8 s (bands at 30 k-points) to 19 s (bands at 141 k-points) on 16 vCPUs (AMD EPYC), summing to 41 s.", "r²SCAN+SOC single point with band energies, 2 runs (22 atoms, 18 k-points): 16 s (bands at 13 k-points) and 18 s (with a search for the band edges over many further k-points) on 16 vCPUs (AMD EPYC).", "Together these used 33 vCPU-minutes."]}}